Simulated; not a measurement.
{"title": "Diffusion of Si through OsAl, by Al vacancies", "series": ["Guests in OsAl, on the Al site", "Si in intermetallic compounds, on a host atom's site"], "method": "Plane-wave PAW DFT in our DFT code, in a neutral periodic cell of the ideal crystal, of fixed size, at 0 K, with no zero-point energy or spin–orbit coupling. The learned potentials PET-MAD-S 1.6 and PET-OMat-S 1.0 proposed starting structures, and give none of the values. r²SCAN relaxed them with quicker settings: a 2×2×2 k-mesh, a smearing of 0.2 eV, coarser grids, larger cores for a host's late metals, and plane waves that fade out around 390 eV. r²SCAN's energies are single points at those structures, on a 5×5×5 mesh (interpolated from a coarser one) with that cutoff at 570 eV and a search for lower electronic and magnetic states, and are extrapolated from a smearing of 0.1 eV to none. PBEsol, RPBE and optB86b-vdW gave single points on the coarse mesh, with spin only where r²SCAN has moments and with those structures stretched to each one's own lattice, and take r²SCAN's correction for the mesh.", "search": "As the barrier was high, each potential led a search of its own. In the one that is kept, the potential found 15 forms and tried 103 paths between them. Over both, r²SCAN made 45 relaxations, screened the saddles that could matter by single points, and made 15 climbing-image elastic bands, from bent starts. No saddle's vibrations were calculated. The search allows one vacancy, within 5.4 Å of the guest, and at most one host atom on a wrong site, so it leaves out clusters of vacancies. This is diffusion through the perfect lattice, while in a real film grain boundaries are often much faster.", "definitions": "The migration barrier is the highest saddle of the lowest path found on which the guest can travel without end, over the defect's lowest form. The pair has to travel as a whole, so the vacancy must also get round the guest, or leave it and come back. A binding energy is positive where the two attract. The activation energies are the highest saddle over the lone guest on its site, with and without the cost of making the vacancy, and hold at low temperature while few guests are paired. But where a vacancy costs less than the binding energy, most guests on these sites are paired in equilibrium, so the one with equilibrium vacancies counts from the pair, and equals the migration barrier. Clusters aren't allowed for. A guest that prefers another sort of site has to pay that difference too. A removed host atom goes to a reservoir at either of two limits. Each is where the host meets that pure element (hexagonal close-packed Os; face-centred cubic Al) or, if that comes first, where the other element's vacancies cost nothing. Each method has its own limits, which are named as in r²SCAN. These are outer bounds, which ignore antisites, the host's other compounds and any that the guest would form. A relaxation volume is by how much the defect would swell a free crystal, and directions are on the conventional cell's three axes.", "known_errors": "Against measurements, the main method's activation energies with equilibrium vacancies, taken at a pure element's chemical potential or midway between the two and not at these records' narrower limits, were 51% off on average (2.25 eV, and at worst 101% too high, for Mo in MoSi₂) for 10 cases in TiC, ZrC, NbC, NiAl, MoSi₂, TiSi₂, CoSi₂ and TiN, and 9 were too high. That misses our mark for the values. The other functionals erred alike. The cell's size and the search's limits explain a part. The rest, which wasn't tested, is probably that real samples are off stoichiometry, and diffuse by clusters of defects or along boundaries. So diffusion in a real film may be many decades faster. The barrier wasn't checked apart from the other terms. In tests, a final mesh 1.6 times as dense moved 9 barriers by 0.01 eV on average (0.4% of their size, and 0.03 eV at most), and 21 vacancies' formation energies by 0.03 eV on average (1.4% of their size, and 0.13 eV at most). Cells of twice the size moved 14 barriers by 0.09 eV on average (3.0% of their size, and 0.39 eV at most), and 12 vacancies' formation energies by 0.07 eV on average (2.3% of their size, and 0.29 eV at most). VASP in our DFT code's place moved 7 barriers by 0.01 eV on average (0.3% of their size, and 0.02 eV at most), and 4 vacancies' formation energies by 0.01 eV on average (0.3% of their size, and 0.02 eV at most). The search can miss a lower path or form. Of 53 routes that a test searched again, twice as hard and with other potentials, 4 ended with a saddle or a resting form over 0.1 eV lower, and 2 with one that much higher, by up to 23% of the barrier. Binding energies are less sure in proportion. The denser mesh moved 7 of them by 0.03 eV on average (9% of their size, and 0.06 eV at most), and the larger cells moved 10 by 0.04 eV (10%, and 0.14 eV at most).", "doubts": ["Some of these results are doubtful; see the notes after them."], "host": {"name": "OsAl", "structure": "CsCl type", "space_group": "Pm-3m (221)", "r²SCAN lattice constants, Å": [2.998, 2.998, 2.998], "r²SCAN bulk modulus, GPa": 253, "supercell": "108 sites, at least 12.72 Å from their images", "formation energy, eV per atom": {"r²SCAN": -0.44, "PBEsol": -0.35, "RPBE": -0.36, "optB86b-vdW": -0.37}, "r²SCAN mean Bader charges, e": {"Os": -2.29, "Al": 2.29}, "r²SCAN chemical potentials, in eV from the pure elements'": {"Os-rich": {"Os": 0.0, "Al": -0.89}, "Al-rich": {"Os": -0.89, "Al": 0.0}}}, "values": {"migration barrier, eV": {"r²SCAN": 3.89, "PBEsol": 3.72, "RPBE": 3.44, "optB86b-vdW": 3.45}, "vacancy's formation energy, eV": {"against pure Al": {"r²SCAN": 3.09, "PBEsol": 3.01, "RPBE": 2.78, "optB86b-vdW": 2.98}, "Os-rich": {"r²SCAN": 2.2, "PBEsol": 2.31, "RPBE": 2.06, "optB86b-vdW": 2.25}, "Al-rich": {"r²SCAN": 3.09, "PBEsol": 3.01, "RPBE": 2.78, "optB86b-vdW": 2.98}}, "activation energy with equilibrium vacancies, eV": {"Os-rich": {"r²SCAN": 6.11, "PBEsol": 6.03, "RPBE": 5.49, "optB86b-vdW": 5.69}, "Al-rich": {"r²SCAN": 6.99, "PBEsol": 6.74, "RPBE": 6.22, "optB86b-vdW": 6.43}}, "the lone vacancy": "It rebuilds itself, which gains 1.41 eV in r²SCAN with the quicker settings. Empty or shared site: Os. An atom of Os stands on a site of Al.", "binding energy of the lowest pair, eV": {"r²SCAN": -0.01, "PBEsol": 0.0, "RPBE": 0.0, "optB86b-vdW": 0.0}, "activation energy at a fixed concentration of vacancies, eV": {"r²SCAN": 3.9, "PBEsol": 3.72, "RPBE": 3.44, "optB86b-vdW": 3.44}, "the path's highest hop that moves the guest": {"in which": "the guest moves 3.09 Å", "its top over the lowest pair, eV": {"r²SCAN": 3.38, "PBEsol": 3.33, "RPBE": 3.0, "optB86b-vdW": 3.0}}, "directions": "That barrier is for travel in all three dimensions.", "agreement": "r²SCAN, PBEsol, RPBE and optB86b-vdW put the migration barrier from 3.44 to 3.89 eV, a spread of 12% of r²SCAN's value."}, "rates": {"about": "Each is log₁₀ of a rate in s⁻¹, as ν exp(−E/kT) with that functional's energy. ν is 7.3 THz, the frequency in a sine-shaped well of the limiting hop's r²SCAN height, length and mass. That leaves out the entropy and the number of equivalent hops, which can add two or more decades, and an error of 0.1 eV is 0.75 decades at 400 °C.", "one pair's passages over the highest saddle": {"100 °C": {"r²SCAN": -39.7, "PBEsol": -37.4, "RPBE": -33.6, "optB86b-vdW": -33.7}, "400 °C": {"r²SCAN": -16.3, "PBEsol": -15.0, "RPBE": -12.9, "optB86b-vdW": -12.9}, "800 °C": {"r²SCAN": -5.4, "PBEsol": -4.6, "RPBE": -3.3, "optB86b-vdW": -3.3}}}, "the lowest form, in r²SCAN": {"form": "The guest is on a site of Al, 0.03 Å from its centre. Empty or shared site: Os (5.0 Å from the guest). An atom of Os (4.3 Å from the guest) stands on a site of Al.", "guest's nearest atoms' distances, Å": {"Os": [2.52, 2.53, 2.53, 2.53, 2.54, 2.54, 2.55, 2.57], "Al": [3.01, 3.02, 3.04, 3.05, 3.06, 3.08]}, "guest's Bader charge, e": 1.01, "guest's Bader volume, Å³": 8.9, "guest's moment, μB": 0.0, "relaxation volume, Å³": -2.9, "atoms around the guest (x y z from it, Å)": "Os 1.46 -1.44 1.46; Os 1.43 1.48 1.46; Os 1.46 -1.45 -1.48; Os -1.48 -1.45 1.46; Os 1.41 1.50 -1.48; Os -1.48 -1.44 -1.48; Os -1.48 1.48 1.47; Os -1.51 1.49 -1.46; Al -0.01 -3.01 -0.01; Al 3.02 0.02 -0.02; Al -0.01 0.00 3.04; Al -3.05 -0.02 0.00; Al 0.01 -0.01 -3.06; Al -0.02 3.08 -0.04"}, "the highest saddle, in r²SCAN": {"on a hop in which": "an atom of Al moves 3.04 Å", "that atom's nearest atoms' distances, Å": {"Os": [2.35, 2.35, 2.36, 2.36]}, "guest's nearest atoms' distances, Å": {"Os": [2.51, 2.52, 2.53, 2.53, 2.53, 2.53, 2.56, 2.56], "Al": [2.99, 3.02, 3.03, 3.08, 3.08]}, "guest's Bader charge, e": 0.98, "guest's Bader volume, Å³": 9.0, "guest's moment, μB": 0.0, "relaxation volume, Å³": -0.8, "atoms around the guest (x y z from it, Å)": "Os -1.56 -1.39 1.40; Os -1.56 -1.39 -1.40; Os 1.43 1.46 -1.49; Os 1.43 1.46 1.49; Os 1.44 -1.49 -1.46; Os 1.44 -1.49 1.46; Os -1.36 1.45 -1.61; Os -1.36 1.46 1.61; Al 2.99 0.00 0.00; Al -0.02 3.02 0.00; Al -0.06 -3.03 0.00; Al 0.00 -0.08 3.08; Al 0.00 -0.08 -3.08; Al -3.09 1.46 0.00"}, "path": {"about": "Energies here are r²SCAN's with the quicker settings, over form A, which is the lowest with the final ones. These hops can be repeated without end, and each round advances the guest by 2.12 Å along [1 1 0] on average.", "forms": {"A": {"energy, eV": 0.0, "form": "The guest is on a site of Al, 0.03 Å from its centre. Empty or shared site: Os (5.0 Å from the guest). An atom of Os (4.3 Å from the guest) stands on a site of Al."}, "B": {"energy, eV": 1.43, "form": "The guest is on a site of Al, 0.02 Å from its centre. Empty site: Al (4.3 Å from the guest)."}, "C": {"energy, eV": 1.19, "form": "The guest is on a site of Al, 0.04 Å from its centre. Empty site: Al (3.0 Å from the guest)."}}, "hops": [{"from": "A", "to": "B", "in which": "an atom of Os moves 2.21 Å", "top, eV": 2.22}, {"from": "B", "to": "C", "in which": "an atom of Al moves 3.04 Å", "top, eV": 3.96}, {"from": "C", "to": "C", "in which": "the guest moves 3.09 Å", "top, eV": 3.43}, {"from": "C", "to": "B", "in which": "an atom of Al moves 3.04 Å", "top, eV": 3.96}, {"from": "B", "to": "A", "in which": "an atom of Os moves 2.21 Å", "top, eV": 2.22}]}, "notes_on_the_results": {"doubts": ["A host atom's hop limits the path, and atoms can take wrong sites well under its top. Cycles with two host atoms on wrong sites weren't tried, so the barrier is an upper bound."]}, "run_times": ["r²SCAN relaxation of the perfect supercell, in our DFT code (108 atoms): 31 s on 16 vCPUs (AMD EPYC).", "r²SCAN single points at the full cutoff, on the fine mesh with a search for lower electronic states, and on the coarse mesh, in our DFT code, 7 runs (107 to 108 atoms): 37 to 50 s each on one H100.", "single points in PBEsol, RPBE, optB86b-vdW, in our DFT code, 4 runs (107 to 108 atoms): 11 to 39 s each on one H100.", "relaxations of a reference crystal or molecule in each functional, in our DFT code, 8 runs (1 to 8 atoms): 6 to 31 s each on 8 vCPUs (AMD EPYC).", "a search for forms and paths with the learned potential PET-MAD-S 1.6, which only proposes structures (107 atoms): 1,401 s on 8 vCPUs (AMD EPYC).", "a stretch of the search for the lowest path, which is many r²SCAN relaxations and elastic bands, in our DFT code, 2 runs (107 atoms): 79 to 253 s each on one H100.", "a search for forms and paths with the learned potential PET-OMat-S 1.0, which only proposes structures (107 atoms): 1,110 s on 8 vCPUs (AMD EPYC).", "a search for single sites' forms with the learned potential PET-MAD-S 1.6, which only proposes structures, 2 runs (107 to 108 atoms): 118 to 162 s each on 4 vCPUs (AMD EPYC, Intel Xeon).", "r²SCAN relaxations of one site, in our DFT code, 2 runs (107 to 108 atoms): 36 to 82 s each on 8 vCPUs (AMD EPYC, AMD EPYC 9755)."]}